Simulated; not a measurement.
{"formula": "Lu2Sn2O7", "space_group": "Fd-3m", "property": "Seebeck coefficient against doping and temperature", "of": {"carriers": "holes"}, "method": {"name": "Boltzmann equation at a constant relaxation time, on r²SCAN's bands with spin–orbit coupling", "program": "The DFT code and BoltzTraP2 26.3.1"}, "notes": ["r²SCAN puts lutetium's filled 4f level too high, which may make the holes too heavy. In our tests on 66 wide-gap oxides of Lu, their conductivity mass in r²SCAN was typically 1.5 times that on HSE06's bands, and in 20 it was over twice that.", "BoltzTraP2 interpolated the bands from 46 k-points that symmetry leaves distinct, and misses further points near the edges by about 9 meV.", "Each mass is that of one parabolic band with as many holes and the same conductivity or Seebeck coefficient.", "While one sign of carrier conducts, the coefficient depends on how the relaxation time changes with energy, and not on its length. The second set of values has scattering in proportion to the density of states, which in doped crystals missed measurements by more, nearly always falling short, and sometimes had the wrong sign.", "Doping only moves the Fermi level in the static crystal's bands, which is crude at 10²¹ per cm³. Phonon drag and polarons are left out, and whether the crystal can be so doped or so heated isn't calculated.", "The remaining notes are on the crystal's structure and ground state.", "The gap in r²SCAN is typically 20 to 30% too narrow, by our tests."], "caution": "Some of these results are doubtful; see the notes after them.", "values": {"net_doping_per_cm3": [1e+18, 1e+19, 1e+20, 1e+21], "seebeck_coefficient_microvolt_per_K": {"300 K": [720, 522, 329, 158], "600 K": [816, 617, 420, 227], "900 K": [858, 659, 461, 264]}, "seebeck_coefficient_with_scattering_by_density_of_states_microvolt_per_K": {"300 K": [597, 400, 216, 67], "600 K": [732, 534, 338, 157], "900 K": [803, 604, 407, 217]}, "conductivity_over_relaxation_time_1e18_per_ohm_m_s": {"300 K": [0.012, 0.12, 1.2, 11], "600 K": [0.0084, 0.084, 0.83, 7.7], "900 K": [0.0064, 0.064, 0.63, 6.0]}, "fermi_level_below_the_valence_band_top_eV": {"300 K": [-0.13, -0.07, -0.01, 0.06], "600 K": [-0.35, -0.24, -0.12, 0.01], "900 K": [-0.6, -0.42, -0.24, -0.06]}, "conductivity_mass_in_electron_masses": {"300 K": [2.3, 2.3, 2.3, 2.6], "600 K": [3.4, 3.4, 3.4, 3.6], "900 K": [4.4, 4.4, 4.5, 4.7]}, "seebeck_mass_in_electron_masses": {"300 K": [5.8, 5.8, 5.9, 6.6], "600 K": [6.1, 6.1, 6.1, 6.0], "900 K": [5.6, 5.6, 5.6, 5.5]}, "highest_power_factor_over_relaxation_time_1e10_W_per_m_K2_s": {"300 K": 27, "600 K": 40, "900 K": 42}, "doping_at_that_power_factor_per_cm3": {"300 K": 1e+21, "600 K": 1e+21, "900 K": 1e+21}, "seebeck_coefficient_at_that_power_factor_microvolt_per_K": {"300 K": 158, "600 K": 227, "900 K": 264}, "gap_of_these_bands_eV": 3.45}, "structure": {"origin_choice": 2, "cell": {"a": 10.3}, "sites": [["Lu", "16c", 0, 0, 0], ["Sn", "16d", 0.5, 0.5, 0.5], ["O", "8a", 0.125, 0.125, 0.125], ["O", "48f", 0.4098, 0.125, 0.125]], "relaxed_in": "r²SCAN", "starting_structure": "a calculated one from the Materials Project"}, "ground_state": {"method": "r²SCAN", "program": "dft", "energy_above_hull_meV_per_atom": 0, "magnetic_order": "none"}, "notes_on_the_results": {"notes": ["The bands have a gap of 3.45 eV, against a gap of 3.47 eV without spin–orbit coupling.", "Within 0.3 eV of their top, the valence bands have maxima at Γ (one valley), at Γ (one valley, shared by 2 bands, 0.02 eV lower), at W (one valley, 0.09 eV lower), at L (4 valleys, shared by 2 bands, 0.14 eV lower) and further off at other points. Valleys with a barrier of under 15 meV between them count as one.", "The highest power factor is sought among the dopings of 10¹⁷ to 10²¹ per cm³ that give the coefficient the carriers' own sign, and leave the Fermi level within 0.5 eV of the gap. At 300, 600 and 900 K it is still rising at one of those limits."], "on_the_method": {"known_error": "In our only tests with gaps over 1 eV in r²SCAN, on three oxides and TiCoSb, whose gaps reach 2.2 eV, it fell short of all 14 measured coefficients, typically by a third."}}, "run_times": {"this_property": ["r²SCAN+SOC single point with band energies, 3 runs (22 atoms, 4×4×4 k-mesh): from 16 s (bands at 10 k-points) to 27 s (bands at 42 k-points) on 16 vCPUs (AMD EPYC), summing to 63 s.", "BoltzTraP2, band interpolation and Boltzmann transport (22 atoms, 15 bands, 46 irreducible k-points): 6 s on 4 vCPUs (AMD EPYC).", "BoltzTraP2, band interpolation and search for valleys (22 atoms, 15 bands, 46 irreducible k-points): 3 s on 4 vCPUs (AMD EPYC).", "Together these used 17 vCPU-minutes."]}}